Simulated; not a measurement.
{"formula": "K2PdF6", "space_group": "P-3m1", "property": "Seebeck coefficient against doping and temperature", "of": {"carriers": "holes"}, "method": {"name": "Boltzmann equation at a constant relaxation time, on HSE06's bands with spin–orbit coupling, as our own script fitted them to its levels and r²SCAN's", "program": "The DFT code and BoltzTraP2 26.3.1", "known_error": "In our only tests with gaps over 1 eV in r²SCAN, on three oxides and TiCoSb, whose gaps reach 2.2 eV, it fell short of all 14 measured coefficients, typically by a third."}, "notes": ["BoltzTraP2 interpolated the bands from 95 k-points that symmetry leaves distinct, and misses further points near the edges by about 1 meV.", "Each mass is that of one parabolic band with as many holes and the same conductivity or Seebeck coefficient.", "The values without an axis are for grains of all orientations side by side.", "While one sign of carrier conducts, the coefficient depends on how the relaxation time changes with energy, and not on its length. The second set of values has scattering in proportion to the density of states, which in doped crystals missed measurements by more, nearly always falling short, and sometimes had the wrong sign.", "Doping only moves the Fermi level in the static crystal's bands, which is crude at 10²¹ per cm³. Phonon drag and polarons are left out, and whether the crystal can be so doped or so heated isn't calculated.", "The remaining notes are on the crystal's structure and ground state.", "In our tests on compounds of Rh, Ir, Pd, Pt or Au with oxygen or a halogen, the gap in r²SCAN was typically 30 to 50% narrower than HSE06's, which may itself be too wide."], "caution": "Some of these results are doubtful; see the notes after them.", "structure": {"cell": {"a": 5.709, "c": 4.616}, "sites": [["K", "2d", "1/3", "2/3", 0.2835], ["Pd", "1a", 0, 0, 0], ["F", "6i", 0.1627, 0.8373, 0.7736]], "relaxed_in": "r²SCAN", "starting_structure": "a calculated one from the Materials Project"}, "values": {"net_doping_per_cm3": [1e+18, 1e+19, 1e+20, 1e+21], "seebeck_coefficient_microvolt_per_K": {"300 K": [798, 599, 401, 203], "600 K": [837, 639, 440, 240], "900 K": [863, 664, 466, 266]}, "seebeck_coefficient_with_scattering_by_density_of_states_microvolt_per_K": {"300 K": [775, 576, 378, 184], "600 K": [841, 643, 444, 247], "900 K": [870, 671, 473, 274]}, "seebeck_coefficient_by_axis_microvolt_per_K": {"a": {"300 K": [823, 625, 427, 229], "600 K": [856, 657, 459, 258], "900 K": [874, 676, 477, 277]}, "c": {"300 K": [769, 570, 372, 170], "600 K": [804, 605, 407, 205], "900 K": [838, 639, 441, 242]}}, "conductivity_over_relaxation_time_1e18_per_ohm_m_s": {"300 K": [0.0028, 0.028, 0.28, 2.6], "600 K": [0.0018, 0.018, 0.18, 1.7], "900 K": [0.0013, 0.013, 0.13, 1.3]}, "conductivity_over_relaxation_time_by_axis_1e18_per_ohm_m_s": {"a": {"300 K": [0.0022, 0.022, 0.22, 2.2], "600 K": [0.0017, 0.017, 0.17, 1.7], "900 K": [0.0014, 0.014, 0.14, 1.3]}, "c": {"300 K": [0.0039, 0.039, 0.38, 3.4], "600 K": [0.0019, 0.019, 0.19, 1.7], "900 K": [0.0012, 0.012, 0.12, 1.1]}}, "fermi_level_below_the_valence_band_top_eV": {"300 K": [-0.19, -0.13, -0.07, -0.01], "600 K": [-0.43, -0.31, -0.19, -0.07], "900 K": [-0.68, -0.5, -0.32, -0.14]}, "conductivity_mass_in_electron_masses": {"300 K": [10, 10, 10, 11], "600 K": [16, 16, 16, 17], "900 K": [21, 21, 22, 22]}, "seebeck_mass_in_electron_masses": {"300 K": [11, 11, 10, 9.8], "600 K": [7.2, 7.1, 7.1, 6.7], "900 K": [5.8, 5.8, 5.8, 5.6]}, "highest_power_factor_over_relaxation_time_1e10_W_per_m_K2_s": {"300 K": 11, "600 K": 9.6, "900 K": 8.9}, "doping_at_that_power_factor_per_cm3": {"300 K": 1e+21, "600 K": 1e+21, "900 K": 1e+21}, "seebeck_coefficient_at_that_power_factor_microvolt_per_K": {"300 K": 203, "600 K": 240, "900 K": 266}, "gap_of_these_bands_eV": 4.38}, "ground_state": {"method": "r²SCAN", "program": "dft", "energy_above_hull_meV_per_atom": 0, "magnetic_order": "none"}, "notes_on_the_results": {"notes": ["The holes are so heavy that they may hop rather than move in bands, which the calculation assumes.", "The bands are r²SCAN's, corrected by a fit to HSE06's own levels at 55 k-points. Near the edges the fit misses a point that is left out of it by about 2 meV, on average.", "The bands have a gap of 4.38 eV, against a gap of 2.59 eV in r²SCAN with spin–orbit coupling.", "Within 0.3 eV of their top, the valence bands have maxima at H (one valley), at M (3 valleys, 0.04 eV lower), at K (2 valleys, 0.21 eV lower) and at a point near k = (0.5, 0, 0.29) (6 valleys, 0.22 eV lower). Here k is in the reciprocal axes of the conventional cell. Valleys with a barrier of under 15 meV between them count as one.", "The highest power factor is sought among the dopings of 10¹⁷ to 10²¹ per cm³ that give the coefficient the carriers' own sign, and leave the Fermi level within 0.5 eV of the gap. At 300, 600 and 900 K it is still rising at one of those limits.", "The remaining notes are on the crystal's structure and ground state.", "Learned potentials relaxed some other structures of this formula and put them higher, and DFT didn't calculate them, so one may still be lower."]}, "run_times": {"this_property": ["r²SCAN+SOC single point with band energies, 3 runs (9 atoms, 80 k-points): from 9 s (bands at 51 k-points) to 10 s (bands at 47 k-points) on 16 vCPUs (AMD EPYC), summing to 28 s.", "r²SCAN+SOC single point with band energies (9 atoms, 80 k-points, bands at 10 k-points): 15 s on 4 vCPUs (AMD EPYC).", "Gaussian-process model of a hybrid's correction to the bands, 3 runs: 1 to 2 s each on 4 vCPUs (AMD EPYC), summing to 4 s.", "HSE06+SOC single point with band energies, 2 runs (9 atoms, 36 k-points, light settings): 67 s (bands at 25 k-points) and 68 s (bands at 20 k-points) on 16 vCPUs (AMD EPYC).", "BoltzTraP2, band interpolation and Boltzmann transport (9 atoms, 5 bands, 95 irreducible k-points): 3 s on 4 vCPUs (AMD EPYC).", "BoltzTraP2, band interpolation and search for valleys (9 atoms, 5 bands, 95 irreducible k-points): 2 s on 4 vCPUs (AMD EPYC).", "Together these used 45 vCPU-minutes."]}}